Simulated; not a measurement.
{"formula": "SrAs", "space_group": "P-62m", "property": "band gap", "method": {"name": "HSE06, without phonons or spin–orbit coupling, but for the values that name the coupling", "program": "dft"}, "notes": ["In our tests on 16 gaps under 4 eV, HSE06 with the coupling was 0.2 eV narrower than measured on average, and it can be 1 eV narrower in an ionic crystal."], "structure": {"cell": {"a": 8.27, "c": 6.186}, "sites": [["Sr", "3f", 0.3117, 0, 0], ["Sr", "3g", 0.6461, 0, 0.5], ["As", "2e", 0, 0, 0.2979], ["As", "4h", "1/3", "2/3", 0.2076]], "relaxed_in": "r²SCAN+rVV10", "starting_structure": "a calculated one from the Materials Project"}, "values": {"band_gap_eV": 0.66, "gap_type": "indirect", "valence_top_at": "Γ", "conduction_bottom_at": "A", "least_direct_gap_eV": 1.52, "least_direct_gap_at": "A", "band_gap_with_spin_orbit_eV": 0.58}, "ground_state": {"method": "r²SCAN+rVV10", "program": "dft", "energy_above_hull_meV_per_atom": 0, "band_gap_eV": 0.32, "magnetic_order": "none"}, "notes_on_the_results": {"notes": ["The gap with spin–orbit coupling is HSE06's, less the 0.08 eV that the coupling takes from the gap in r²SCAN on this structure."], "on_the_method": {"known_error": "In our tests on 27 semiconductors to which it gave under 1 eV, HSE06 missed the measured gap by 0.2 eV on average."}}, "run_times": {"this_property": ["HSE06 single point with band energies (12 atoms, 80 k-points, bands at 1 k-point): 49 s on 16 vCPUs (AMD EPYC).", "r²SCAN single point, 2 runs (12 atoms): 16 s (150 k-points) and 18 s (36 k-points) on 4 vCPUs (AMD EPYC).", "r²SCAN single point with band energies (12 atoms, 80 k-points, bands at 64 k-points): 11 s on 16 vCPUs (AMD EPYC).", "r²SCAN single point with band energies, 2 runs (12 atoms, 80 k-points): 12 s (bands at 6 k-points) and 28 s (bands at 12 k-points) on 4 vCPUs.", "r²SCAN+SOC single point with band energies (12 atoms, 80 k-points, with a search for the band edges): 4.7 min on 16 vCPUs (AMD EPYC).", "Together these used 95 vCPU-minutes.", "Of these, the runs added for a study of the band edges with spin–orbit coupling used 82 vCPU-minutes."]}}